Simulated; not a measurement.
{"material": "Ag(111) on TaN-ended Ta₂N(11−21) (ε-Fe₂N structure)", "family": "metal films on conducting carbides and nitrides", "design": {"metal": "Ag(111)", "substrate": "Ta2N(11-21):TaN"}, "interface": "Ag(111) on TaN-ended Ta₂N(11−21) (ε-Fe₂N structure)", "metal_structure": "fcc", "model": "A clean film on a clean face, at 0 K. It is strained to a common cell with at least six of its atoms to a layer, and never to a smaller one or a multiple of that, even where the two lattices match, so it usually meets the face at many different sites. The work of adhesion is the work to part them, or twice the metal's surface energy if that is less. The contact angle follows from it by the Young–Dupré equation.", "method": "r²SCAN+rVV10 with PAW at 450 eV, in the DFT code. The learned potential PET-MAD searched for the face's reconstruction and the film's placing, and DFT relaxed the lowest that it found, with the ceramic's lower half held and the film's outer layers rigid. There is no dipole correction. Each material's crystal and surface energy, and an insulator's band edges, were calculated once beforehand, and aren't among this design's timed runs.", "check_against_measurements": {"summary": "The work of adhesion was compared with published wetting, mostly read at second hand (Samsonov 1980, Xiao 1996, Nicholas 1998, Frage 2002, and others). Nearly all is of liquid drops, whose works were divided by 0.78, the median ratio of the liquids' measured tensions to the calculated surface energies. Only six pairs on these crystals were scored, too few for a verdict. Changes between Ag, Cu, Co and Ni on TiN were 0.89 J/m² off, against 1.68 for predicting none. The one change of substrate was 2.7 J/m² off, against a single doubtful angle for Co on ZrN, so the least change is supported only for a change of metal. On TiN and TiC, Ag, Cu, Co and Sn came out 0.5 to 1.2 J/m² too high. Pairs that reacted in the laboratory or were disputed were left out, though some are allowed here, such as Co on TiC. The angle was not scored, and the height is unchecked. Those six are all on the rock salt structure. Two that were found later, Cu on Mo₂C and Ag on Ti₂SnC, were missed by 0.1 and 0.2 J/m². The second was calculated to wet fully, so its value is just twice silver's surface energy. The other structures are unchecked, as are films of Sb, Bi and compounds.", "properties": {"work of adhesion": {"bar": "missed, with an error in a change of 1.30 J/m² where at most 0.45 was allowed, on 4 independent changes where 8 were needed", "least_change_taken_as_resolved": "1.5 J/m²"}}}, "known_limit": "The work to part is the strained film's, while the metal's surface energy is the unstrained one. The contact angle, the cap on the work of adhesion and any interface energy therefore mix the two, and may be biased where the strain changes the film's area by over 5%, as it does in this cell. The size of that bias wasn't calculated.", "warnings": ["This face's ending names its highest atoms, or an ionic crystal's highest cation, which needn't make up its whole outer plane."], "work_of_adhesion_J_per_m2": 2.48, "work_to_part_J_per_m2": 2.52, "work_to_part_before_sides_relax_J_per_m2": 2.8, "work_to_part_by_PET_MAD_J_per_m2": 2.24, "given_back_as_sides_relax_J_per_m2": {"film": 0.08, "ceramic": 0.2}, "contact_angle_degrees": 0, "metal_surface_energy_J_per_m2": 1.24, "ceramic_surface_energy_mean_of_both_faces_J_per_m2": 2.89, "first_layer_above_highest_ceramic_atom_angstrom": 2.37, "first_layer_to_nearest_ceramic_atom": {"Ag–Ta": {"least_angstrom": 2.78, "mean_angstrom": 2.89, "film_atoms": 15, "film_atoms_near_the_least": 15, "near_means_within_angstrom": 0.35}, "Ag–N": {"least_angstrom": 2.77, "mean_angstrom": 3.31, "film_atoms": 15, "film_atoms_near_the_least": 7, "near_means_within_angstrom": 0.35}}, "in_the_top_angstrom_of_a_cell_of_the_bare_face": "2 N and 6 Ta", "area_angstrom2": 102.1, "film_principal_strains": [0.0017, -0.0551], "angle_as_laid_between_film_shortest_in_plane_bond_and_face_shortest_repeat_degrees": 0.0, "k_mesh": [4, 2, 1], "crystals": ["Ta₂N is indexed in P-31m, with a = 5.279 Å, c = 4.921 Å, as DFT relaxed it. It started from the Materials Project's entry mp-1079438, which PET-MAD relaxed first."], "structure_relaxed_by_PET_MAD": {"cell_angstrom": [[7.217, 0.0, 0.0], [-2.849, 14.149, 0.0], [0.0, 0.0, 28.76]], "elements": ["Ta", "Ta", "Ta", "Ta", "Ta", "Ta", "N", "N", "Ta", "Ta", "Ta", "Ta", "Ta", "Ta", "N", "N", "N", "N", "Ta", "Ta", "Ta", "Ta", "Ta", "Ta", "N", "N", "Ta", "Ta", "Ta", "Ta", "Ta", "Ta", "N", "N", "N", "N", "Ta", "Ta", "Ta", "Ta", "Ta", "Ta", "N", "N", "Ta", "Ta", "Ta", "Ta", "Ta", "Ta", "N", "N", "N", "N", "Ta", "Ta", "Ta", "Ta", "Ta", "Ta", "N", "N", "Ta", "Ta", "Ta", "Ta", "Ta", "Ta", "N", "N", "N", "N", "Ag", "Ag", "Ag", "Ag", "Ag", "Ag", "Ag", "Ag", "Ag", "Ag", "Ag", "Ag", "Ag", "Ag", "Ag", "Ag", "Ag", "Ag", "Ag", "Ag", "Ag", "Ag", "Ag", "Ag", "Ag", "Ag", "Ag", "Ag", "Ag", "Ag", "Ag", "Ag", "Ag", "Ag", "Ag", "Ag", "Ag", "Ag", "Ag", "Ag", "Ag", "Ag", "Ag", "Ag", "Ag", "Ag", "Ag", "Ag", "Ag", "Ag", "Ag", "Ag", "Ag", "Ag", "Ag", "Ag", "Ag", "Ag", "Ag", "Ag"], "positions_angstrom": [[2.268, 10.09, 13.544], [3.662, 2.946, 13.605], [0.147, 7.598, 13.539], [1.652, 0.513, 13.553], [4.136, 12.382, 13.552], [5.468, 5.283, 13.531], [-0.967, 12.597, 13.382], [0.348, 5.53, 13.37], [-0.786, 10.511, 13.176], [0.63, 3.437, 13.178], [1.171, 12.816, 13.337], [2.489, 5.752, 13.333], [4.528, 8.129, 13.314], [6.044, 1.058, 13.252], [4.34, 10.282, 13.386], [5.725, 3.19, 13.371], [0.733, 9.258, 12.32], [2.148, 2.184, 12.313], [-1.096, 12.727, 11.259], [0.294, 5.649, 11.254], [4.178, 10.371, 11.218], [5.571, 3.295, 11.212], [2.24, 8.007, 11.339], [3.673, 0.94, 11.33], [4.356, 8.24, 11.166], [5.791, 1.161, 11.135], [3.145, 13.187, 10.948], [4.565, 6.124, 10.944], [-0.744, 8.48, 10.925], [0.692, 1.417, 10.906], [1.197, 10.829, 10.897], [2.629, 3.762, 10.91], [0.774, 7.277, 9.934], [2.203, 0.203, 9.93], [4.618, 11.978, 9.905], [6.03, 4.901, 9.899], [4.183, 8.392, 8.951], [5.608, 1.317, 8.951], [0.828, 13.107, 8.95], [2.253, 6.033, 8.95], [-1.102, 10.75, 8.95], [0.323, 3.676, 8.95], [1.012, 10.988, 8.749], [2.437, 3.913, 8.749], [1.205, 8.873, 8.577], [2.63, 1.798, 8.577], [3.141, 11.264, 8.512], [4.566, 4.19, 8.512], [-2.169, 13.609, 8.568], [-0.744, 6.535, 8.568], [4.808, 9.898, 5.509], [6.233, 2.823, 5.509], [2.747, 7.588, 7.636], [4.171, 0.513, 7.636], [0.828, 11.184, 6.603], [2.252, 4.109, 6.603], [-1.09, 8.774, 6.528], [0.334, 1.699, 6.528], [2.791, 13.482, 6.634], [4.216, 6.408, 6.634], [-2.313, 13.731, 6.272], [-0.888, 6.657, 6.272], [-2.051, 11.605, 6.443], [-0.627, 4.531, 6.443], [-0.195, 13.973, 6.319], [1.23, 6.898, 6.319], [3.169, 9.295, 6.433], [4.594, 2.221, 6.433], [1.272, 12.807, 5.5], [2.696, 5.732, 5.5], [1.003, 9.068, 6.25], [2.428, 1.993, 6.25], [2.99, 22.235, 15.977], [4.908, 24.15, 15.833], [3.634, 19.458, 16.228], [5.655, 21.315, 16.078], [0.347, 23.169, 16.049], [4.059, 16.617, 15.931], [6.18, 18.476, 15.896], [1.013, 20.38, 15.813], [4.511, 13.88, 16.012], [6.657, 15.77, 16.061], [1.551, 17.639, 16.254], [5.14, 10.939, 16.115], [7.099, 12.869, 16.068], [1.885, 14.734, 15.7], [2.513, 11.916, 15.954], [1.346, 21.919, 18.429], [3.362, 23.812, 18.438], [1.945, 19.132, 18.553], [3.973, 21.021, 18.52], [5.964, 22.898, 18.462], [2.505, 16.223, 18.446], [4.538, 18.115, 18.479], [6.558, 20.019, 18.424], [3.026, 13.438, 18.43], [5.086, 15.318, 18.464], [7.124, 17.208, 18.521], [3.597, 10.62, 18.478], [5.622, 12.508, 18.481], [7.677, 14.38, 18.433], [8.215, 11.548, 18.417], [-0.254, 21.593, 20.907], [1.772, 23.479, 20.907], [0.316, 18.763, 20.907], [2.342, 20.649, 20.907], [4.368, 22.536, 20.907], [0.886, 15.933, 20.907], [2.912, 17.819, 20.907], [4.937, 19.706, 20.907], [1.456, 13.103, 20.907], [3.481, 14.99, 20.907], [5.507, 16.876, 20.907], [2.026, 10.273, 20.907], [4.051, 12.16, 20.907], [6.077, 14.046, 20.907], [6.647, 11.216, 20.907], [2.827, 22.222, 23.26], [4.853, 24.108, 23.26], [3.397, 19.392, 23.26], [5.423, 21.278, 23.26], [0.232, 23.165, 23.26], [3.967, 16.562, 23.26], [5.992, 18.448, 23.26], [0.802, 20.335, 23.26], [4.536, 13.732, 23.26], [6.562, 15.618, 23.26], [1.371, 17.505, 23.26], [5.106, 10.902, 23.26], [7.132, 12.788, 23.26], [1.941, 14.675, 23.26], [2.511, 11.845, 23.26]]}, "structure_relaxed_by_DFT": {"cell_angstrom": [[7.217, 0.0, 0.0], [-2.849, 14.149, 0.0], [0.0, 0.0, 28.76]], "elements": ["Ta", "Ta", "Ta", "Ta", "Ta", "Ta", "N", "N", "Ta", "Ta", "Ta", "Ta", "Ta", "Ta", "N", "N", "N", "N", "Ta", "Ta", "Ta", "Ta", "Ta", "Ta", "N", "N", "Ta", "Ta", "Ta", "Ta", "Ta", "Ta", "N", "N", "N", "N", "Ta", "Ta", "Ta", "Ta", "Ta", "Ta", "N", "N", "Ta", "Ta", "Ta", "Ta", "Ta", "Ta", "N", "N", "N", "N", "Ta", "Ta", "Ta", "Ta", "Ta", "Ta", "N", "N", "Ta", "Ta", "Ta", "Ta", "Ta", "Ta", "N", "N", "N", "N", "Ag", "Ag", "Ag", "Ag", "Ag", "Ag", "Ag", "Ag", "Ag", "Ag", "Ag", "Ag", "Ag", "Ag", "Ag", "Ag", "Ag", "Ag", "Ag", "Ag", "Ag", "Ag", "Ag", "Ag", "Ag", "Ag", "Ag", "Ag", "Ag", "Ag", "Ag", "Ag", "Ag", "Ag", "Ag", "Ag", "Ag", "Ag", "Ag", "Ag", "Ag", "Ag", "Ag", "Ag", "Ag", "Ag", "Ag", "Ag", "Ag", "Ag", "Ag", "Ag", "Ag", "Ag", "Ag", "Ag", "Ag", "Ag", "Ag", "Ag"], "positions_angstrom": [[2.27, 10.115, 13.495], [3.649, 2.939, 13.57], [0.124, 7.564, 13.5], [1.614, 0.499, 13.528], [4.152, 12.367, 13.546], [5.459, 5.249, 13.49], [-0.96, 12.582, 13.409], [0.358, 5.516, 13.392], [-0.792, 10.491, 13.196], [0.636, 3.445, 13.177], [1.168, 12.797, 13.296], [2.524, 5.737, 13.277], [4.527, 8.106, 13.288], [6.044, 1.051, 13.228], [4.341, 10.249, 13.406], [5.727, 3.16, 13.378], [0.727, 9.237, 12.32], [2.142, 2.168, 12.311], [-1.087, 12.721, 11.253], [0.313, 5.641, 11.237], [4.181, 10.386, 11.221], [5.574, 3.304, 11.21], [2.238, 8.008, 11.324], [3.672, 0.932, 11.316], [4.347, 8.243, 11.159], [5.781, 1.168, 11.135], [3.125, 13.174, 10.914], [4.544, 6.112, 10.9], [-0.758, 8.477, 10.926], [0.685, 1.415, 10.906], [1.213, 10.82, 10.894], [2.654, 3.753, 10.902], [0.758, 7.282, 9.931], [2.189, 0.208, 9.931], [4.634, 12.002, 9.904], [6.048, 4.922, 9.894], [4.183, 8.392, 8.951], [5.608, 1.317, 8.951], [0.828, 13.107, 8.95], [2.253, 6.033, 8.95], [-1.102, 10.75, 8.95], [0.323, 3.676, 8.95], [1.012, 10.988, 8.749], [2.437, 3.913, 8.749], [1.205, 8.873, 8.577], [2.63, 1.798, 8.577], [3.141, 11.264, 8.512], [4.566, 4.19, 8.512], [-2.169, 13.609, 8.568], [-0.744, 6.535, 8.568], [4.808, 9.898, 5.509], [6.233, 2.823, 5.509], [2.747, 7.588, 7.636], [4.171, 0.513, 7.636], [0.828, 11.184, 6.603], [2.252, 4.109, 6.603], [-1.09, 8.774, 6.528], [0.334, 1.699, 6.528], [2.791, 13.482, 6.634], [4.216, 6.408, 6.634], [-2.313, 13.731, 6.272], [-0.888, 6.657, 6.272], [-2.051, 11.605, 6.443], [-0.627, 4.531, 6.443], [-0.195, 13.973, 6.319], [1.23, 6.898, 6.319], [3.169, 9.295, 6.433], [4.594, 2.221, 6.433], [1.272, 12.807, 5.5], [2.696, 5.732, 5.5], [1.003, 9.068, 6.25], [2.428, 1.993, 6.25], [3.047, 22.282, 15.944], [4.942, 24.178, 15.783], [3.701, 19.489, 16.141], [5.722, 21.347, 15.983], [0.396, 23.219, 16.003], [4.12, 16.637, 15.893], [6.253, 18.491, 15.832], [1.084, 20.417, 15.734], [4.523, 13.891, 15.974], [6.696, 15.779, 15.98], [1.62, 17.665, 16.184], [5.174, 10.994, 16.064], [7.123, 12.903, 16.022], [1.916, 14.757, 15.658], [2.522, 11.947, 15.899], [1.353, 21.933, 18.352], [3.363, 23.834, 18.373], [1.96, 19.159, 18.464], [3.989, 21.038, 18.428], [5.967, 22.916, 18.378], [2.515, 16.234, 18.367], [4.549, 18.132, 18.395], [6.573, 20.033, 18.326], [3.018, 13.452, 18.353], [5.094, 15.334, 18.383], [7.138, 17.228, 18.429], [3.596, 10.64, 18.391], [5.615, 12.533, 18.412], [7.677, 14.405, 18.368], [8.213, 11.562, 18.336], [-0.282, 21.599, 20.795], [1.744, 23.486, 20.795], [0.288, 18.769, 20.795], [2.314, 20.656, 20.795], [4.34, 22.542, 20.795], [0.858, 15.939, 20.795], [2.884, 17.826, 20.795], [4.909, 19.712, 20.795], [1.428, 13.109, 20.795], [3.453, 14.996, 20.795], [5.479, 16.882, 20.795], [1.998, 10.279, 20.795], [4.023, 12.166, 20.795], [6.049, 14.052, 20.795], [6.619, 11.223, 20.795], [2.799, 22.228, 23.148], [4.825, 24.114, 23.148], [3.369, 19.398, 23.148], [5.395, 21.284, 23.148], [0.204, 23.171, 23.148], [3.939, 16.568, 23.148], [5.964, 18.455, 23.148], [0.774, 20.341, 23.148], [4.508, 13.738, 23.148], [6.534, 15.625, 23.148], [1.343, 17.511, 23.148], [5.078, 10.908, 23.148], [7.104, 12.795, 23.148], [1.913, 14.681, 23.148], [2.483, 11.852, 23.148]]}, "work_of_adhesion_is_capped": "The calculated work to part is larger than the metal's own work of cohesion, so the work of adhesion is the latter. The work to part is the interface's, and a margin of under about 0.1 J/m² doesn't settle which would break first.", "run_times": ["search of a film's placings with PET-MAD (132 atoms): 88 s on 16 vCPUs (AMD EPYC).", "r²SCAN+rVV10 relaxation of a slab, 5 runs (60 to 132 atoms): 68 to 483 s each on 16 vCPUs (AMD EPYC)."]}